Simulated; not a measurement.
{"material": "amorphous Zr₃₉Al₃₄Ti₂₇ oxide", "family": "amorphous high-κ oxides", "design": {"base": "Zr", "second": "Al", "second_percent": 34, "third": "Ti", "third_percent": 27, "fourth": null, "fourth_percent": 0, "nitrogen": 0}, "nominal_atomic_percent": {"Al": 12.01, "O": 64.66, "Ti": 9.54, "Zr": 13.78}, "method": "One cell of this glass, which learned potentials quenched from the melt and DFT then relaxed. One cell's values scatter about the glass's. Springs kept the hot anions from pairing. So fast a quench leaves more disorder than a real glass has, and the composition may really crystallise or unmix. VASP then calculated the cells in r²SCAN+rVV10 at one k-point, without spin. A cell counts as relaxed if no force is over 0.15 eV/Å. A learned potential proposes how the ions follow a strain or a field, and directions in which it slides are pinned. That can leave one cell's modulus a fifth too high. The moduli are Voigt's averages, an upper bound. Neighbours are counted within 1.32 times the cation's usual distance to its three nearest anions, and their means are over the cations. The mean bond length averages each kind of bond's median. The formation energy is from the elements' crystals and molecules, whose runs had their own cutoff and k-meshes, with no correction. The electrons' responses are plain r²SCAN's. The spectrum is of independent electrons on a finer mesh, with the empty bands raised by HSE06's shift. Tauc's line is fitted where α is 30,000 to 200,000 per cm, and no gap is given where it ends well below the cells' lowest transitions. The index is at 633 nm, from ε∞ in a finite field, with that spectrum's dispersion.", "check_against_measurements": {"summary": "Against measurements on dense films and bulk glasses of oxides and oxynitrides, this method's mean error, and its root-mean-square error in a change, were: density 1% low and 5% (45 cases); Young's modulus 18% low and 21% (29 cases); index 1% high and 3% (34 cases); dielectric constant κ 3% low and 37% (76 cases); Tauc gap 13% low and 23% (31 cases, and 1 with no value). Over amorphous materials of all sorts, they were 1% high and 2% for 50 bond lengths, and 1% high and 13% for 53 coordination numbers. No formation energy or thermal conductivity was compared.", "properties": {"density": {"bar": "met", "least_change_taken_as_resolved": "12%"}, "Young's modulus": {"bar": "missed, with an error in a change of 21% (23% among films), against a bar of 11% and 64% for predicting no change", "least_change_taken_as_resolved": "26%"}, "refractive index": {"bar": "missed, with an error in a change of 4.1% among films, against a bar of 3.5% and 19% for predicting no change", "least_change_taken_as_resolved": "7%"}, "dielectric constant κ": {"bar": "missed, with an error in a change of 37% (45% among films), against a bar of 15% and 90% for predicting no change", "least_change_taken_as_resolved": "57%"}, "Tauc gap": {"bar": "missed, with an error in a change of 23%, against a bar of 9% and 39% for predicting no change", "least_change_taken_as_resolved": "26%"}, "mean bond length": {"bar": "missed, with an error in a change of 2.7% among films, against a bar of 2% and 22% for predicting no change", "least_change_taken_as_resolved": "4%"}, "mean coordination number": {"bar": "missed, with an error in a change of 13% (15% among films), against a bar of 10% and 69% for predicting no change", "least_change_taken_as_resolved": "17%"}}}, "known_limit": "In the comparison with measurements, five of nine films with much La or Zr had a calculated κ of 1.6 to 1.8 times the measured one, though two of LaLuO₃ had a third too little. So a rise in κ that comes from adding either may not be real.", "atoms_in_the_cell": {"Al": 12, "O": 64, "Ti": 9, "Zr": 14}, "density_g_per_cm3": 4.347, "youngs_modulus_gpa": 132.593, "mean_coordination": 5.6, "mean_bond_length_angstrom": 2.003, "formation_energy_ev_per_atom": -3.413, "static_dielectric_constant": 17.114, "refractive_index": 2.066, "tauc_gap_ev": 4.414, "bulk_modulus_gpa": 113.444, "shear_modulus_gpa": 50.794, "electronic_dielectric_constant": 4.119, "hse06_gap_between_levels_at_gamma_ev": 4.64, "failures": [], "structure_from_the_learned_potential": {"cubic_cell_side_angstrom": 10.538, "positions_angstrom": {"Al": [[10.306, 6.337, 6.156], [3.44, 9.574, 7.143], [1.806, 4.603, 2.319], [2.365, 4.088, 4.925], [0.975, 10.427, 5.523], [5.006, 4.157, 1.971], [6.952, 1.796, 6.635], [8.98, 5.668, 0.247], [5.554, 8.636, 8.99], [0.484, 8.409, 3.802], [4.815, 1.305, 8.792], [3.598, 0.984, 5.104]], "O": [[8.762, 1.798, 4.167], [5.622, 2.327, 7.624], [6.467, 8.246, 7.559], [8.504, 3.978, 0.005], [4.677, 7.119, 9.291], [5.791, 1.089, 10.22], [4.628, 10.057, 8.465], [6.368, 9.043, 10.486], [7.455, 0.135, 6.899], [7.021, 10.484, 4.291], [6.275, 2.537, 5.191], [1.368, 8.045, 2.387], [3.694, 7.835, 6.681], [6.388, 3.046, 2.393], [9.104, 4.418, 3.885], [0.58, 0.964, 9.035], [2.513, 0.501, 6.543], [0.853, 8.839, 10.456], [5.788, 8.55, 2.345], [4.492, 1.123, 3.433], [2.09, 0.661, 4.136], [1.283, 3.251, 3.546], [0.139, 1.39, 6.322], [1.203, 3.652, 6.161], [4.704, 10.191, 5.78], [7.426, 5.448, 8.407], [1.771, 8.662, 5.002], [1.298, 6.712, 6.873], [2.099, 5.79, 1.018], [0.888, 3.717, 0.851], [4.15, 7.515, 4.017], [9.552, 4.797, 6.506], [3.094, 1.622, 8.959], [7.336, 6.595, 2.803], [7.143, 7.921, 5.214], [5.648, 3.781, 0.179], [3.424, 8.916, 0.553], [8.534, 1.858, 9.32], [2.416, 4.379, 8.665], [10.088, 5.837, 9.427], [10.28, 9.968, 4.117], [2.178, 9.243, 8.393], [10.104, 7.018, 4.487], [1.044, 0.943, 1.125], [8.978, 1.602, 1.446], [7.51, 6.625, 0.154], [8.706, 8.897, 2.006], [6.793, 0.628, 1.955], [3.346, 3.562, 2.111], [9.174, 7.278, 7.118], [3.581, 2.791, 5.392], [0.079, 9.528, 6.866], [3.529, 0.827, 0.981], [0.205, 3.413, 8.873], [8.466, 2.625, 6.849], [5.107, 4.885, 3.773], [1.889, 6.793, 9.41], [9.283, 9.306, 9.013], [4.896, 4.943, 8.002], [9.846, 5.993, 1.712], [6.687, 5.437, 5.895], [5.069, 5.914, 1.445], [2.051, 5.588, 3.908], [3.417, 5.328, 5.948]], "Ti": [[2.033, 7.696, 0.79], [2.813, 7.115, 5.061], [1.255, 5.0, 9.909], [9.02, 6.023, 3.282], [7.293, 8.056, 1.384], [5.456, 6.553, 3.135], [6.47, 9.479, 5.752], [7.417, 6.861, 6.801], [6.226, 1.646, 3.584]], "Zr": [[5.122, 10.138, 1.204], [7.17, 2.27, 0.523], [5.887, 5.525, 9.774], [9.874, 3.089, 5.235], [3.242, 6.221, 7.93], [8.854, 4.011, 8.316], [2.188, 10.447, 10.11], [10.303, 2.184, 0.069], [5.174, 4.194, 6.077], [2.395, 1.715, 2.464], [8.765, 0.215, 2.994], [9.36, 0.288, 7.871], [0.354, 8.162, 8.445], [1.647, 2.328, 7.671]]}}, "structure_relaxed_by_dft": {"cubic_cell_side_angstrom": 10.529, "positions_angstrom": {"Al": [[10.298, 6.341, 6.142], [3.443, 9.566, 7.134], [1.797, 4.599, 2.316], [2.359, 4.082, 4.922], [0.967, 10.418, 5.52], [5.01, 4.164, 1.975], [6.95, 1.792, 6.632], [8.988, 5.676, 0.249], [5.575, 8.646, 8.985], [0.469, 8.406, 3.789], [4.81, 1.307, 8.789], [3.592, 0.976, 5.086]], "O": [[8.728, 1.79, 4.164], [5.624, 2.329, 7.626], [6.494, 8.249, 7.56], [8.539, 3.978, 0.011], [4.688, 7.138, 9.275], [5.766, 1.088, 10.229], [4.637, 10.052, 8.451], [6.364, 9.05, 10.494], [7.455, 0.133, 6.878], [7.017, 10.437, 4.274], [6.249, 2.501, 5.19], [1.385, 8.037, 2.397], [3.7, 7.833, 6.656], [6.372, 3.035, 2.397], [9.092, 4.405, 3.865], [0.57, 0.964, 9.03], [2.508, 0.493, 6.531], [0.852, 8.829, 10.461], [5.786, 8.535, 2.353], [4.486, 1.103, 3.414], [2.078, 0.661, 4.13], [1.274, 3.247, 3.545], [0.122, 1.381, 6.319], [1.199, 3.644, 6.156], [4.703, 10.19, 5.77], [7.433, 5.461, 8.42], [1.757, 8.661, 4.998], [1.3, 6.709, 6.859], [2.104, 5.784, 1.014], [0.898, 3.725, 0.846], [4.122, 7.515, 3.998], [9.545, 4.804, 6.497], [3.09, 1.615, 8.939], [7.321, 6.565, 2.78], [7.07, 7.86, 5.197], [5.66, 3.789, 0.185], [3.433, 8.903, 0.557], [8.511, 1.868, 9.307], [2.434, 4.377, 8.652], [10.095, 5.859, 9.421], [10.265, 9.961, 4.124], [2.186, 9.23, 8.388], [10.084, 7.019, 4.484], [1.027, 0.954, 1.131], [8.965, 1.614, 1.446], [7.51, 6.616, 0.164], [8.711, 8.861, 2.038], [6.8, 0.625, 1.951], [3.347, 3.568, 2.122], [9.165, 7.274, 7.111], [3.577, 2.785, 5.382], [0.083, 9.513, 6.873], [3.506, 0.821, 0.97], [0.212, 3.424, 8.861], [8.446, 2.644, 6.836], [5.114, 4.895, 3.773], [1.911, 6.789, 9.402], [9.264, 9.284, 9.014], [4.906, 4.954, 7.992], [9.847, 5.994, 1.72], [6.724, 5.377, 5.911], [5.063, 5.922, 1.438], [2.037, 5.579, 3.906], [3.411, 5.32, 5.937]], "Ti": [[2.044, 7.689, 0.794], [2.788, 7.107, 5.049], [1.27, 4.998, 9.893], [9.001, 6.019, 3.277], [7.288, 8.055, 1.379], [5.441, 6.569, 3.128], [6.463, 9.453, 5.739], [7.414, 6.834, 6.8], [6.227, 1.63, 3.579]], "Zr": [[5.104, 10.144, 1.233], [7.16, 2.271, 0.517], [5.881, 5.536, 9.769], [9.854, 3.093, 5.226], [3.25, 6.234, 7.915], [8.853, 4.015, 8.31], [2.169, 10.434, 10.102], [10.287, 2.198, 0.072], [5.171, 4.18, 6.068], [2.393, 1.717, 2.459], [8.762, 0.216, 2.98], [9.351, 0.281, 7.868], [0.346, 8.14, 8.441], [1.644, 2.33, 7.667]]}}, "run_times": ["melt and quench on the learned potential PET-MAD-S 1.6 (with VASP's single points, to correct its pressure), 6 runs (99 to 102 atoms): 6,722 to 14,489 s each on 4 vCPUs (AMD EPYC).", "r²SCAN+rVV10 relaxation in VASP, 6 runs (99 to 102 atoms): 497 to 6,239 s each on 16 vCPUs (AMD EPYC, Intel Xeon).", "r²SCAN response to a field in VASP, 4 runs (99 to 102 atoms): 1,372 to 2,378 s each on 16 vCPUs (AMD EPYC).", "r²SCAN+rVV10 force constants in VASP, 4 runs (99 to 102 atoms): 709 to 1,114 s each on 16 vCPUs (AMD EPYC).", "r²SCAN+rVV10 elastic constants in VASP, 6 runs (99 to 102 atoms): 879 to 1,679 s each on 16 vCPUs (AMD EPYC, Intel Xeon).", "HSE06 levels in VASP, 4 runs (99 to 102 atoms): 200 to 403 s each on 16 vCPUs (AMD EPYC, Intel Xeon).", "r²SCAN optical spectrum in VASP, 4 runs (99 to 102 atoms): 783 to 857 s each on 16 vCPUs (AMD EPYC)."]}